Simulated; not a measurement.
{"formula": "CsRb3I4", "space_group": "Pm-3m", "property": "effective masses", "method": {"name": "r²SCAN+rVV10 without spin–orbit coupling or phonons, as the bare bands' conductivity masses, averaged over each edge's carriers at 300 K", "program": "The DFT code and BoltzTraP2 26.3.1", "known_error": "In our tests against HSE06 with spin–orbit coupling, r²SCAN's mean masses were 8% off for the electrons of 12 semiconductors and 13% off for the holes of nine, which were mostly too light."}, "notes": ["The distance to the next band is the least at one k-point, among the states within 0.1 eV of the edge.", "Spin–orbit coupling on its heavy atoms can change the masses markedly.", "Spin–orbit coupling splits a degenerate valence top, and in our tests on nine cubic crystals made the holes' density-of-states mass 1.8 times lighter.", "The remaining notes are on the crystal's structure and ground state.", "The gap of a halide in r²SCAN+rVV10 is typically 25 to 35% too narrow, by our tests.", "With spin–orbit coupling a gap in r²SCAN+rVV10 is usually too narrow, so it needn't be nearer the real one than the gap without."], "structure": {"cell": {"a": 7.413}, "sites": [["Cs", "1a", 0, 0, 0], ["Rb", "3c", 0, 0.5, 0.5], ["I", "1b", 0.5, 0.5, 0.5], ["I", "3d", 0.5, 0, 0]], "relaxed_in": "r²SCAN+rVV10", "starting_structure": "a calculated one from the Alexandria database"}, "values": {"electron_mass_mₑ": 0.35, "electron_density_of_states_mass_mₑ": 0.35, "effective_density_of_conduction_states_at_300_K_per_cm3": 5.1e+18, "conduction_bottom_at": "Γ", "distance_to_the_next_conduction_band_eV": 0.53, "hole_mass_mₑ": 2.1, "hole_density_of_states_mass_mₑ": 6.1, "effective_density_of_valence_states_at_300_K_per_cm3": 3.8e+20, "valence_top_at": "Γ", "distance_to_the_next_valence_band_eV": 0.0}, "ground_state": {"method": "r²SCAN+rVV10", "program": "dft", "energy_above_hull_meV_per_atom": 18, "magnetic_order": "none"}, "notes_on_the_results": {"notes": ["Three bands meet at the valence top, to within 5 meV."]}, "run_times": {"this_property": ["r²SCAN+rVV10 single point with band energies, 2 runs (8 atoms, 3×3×3 k-mesh): 8 s (bands at 14 k-points) and 8 s (bands at 18 k-points) on 4 vCPUs.", "r²SCAN+rVV10 single point with band energies, 4 runs (8 atoms, 3×3×3 k-mesh): from 8 s to 17 s (both of those: bands at 320 k-points) on 16 vCPUs, summing to 46 s.", "BoltzTraP2, band interpolation and Boltzmann transport (8 atoms, 10 bands, 210 irreducible k-points): 8 s on 4 vCPUs (Intel Xeon).", "Together these used 14 vCPU-minutes."]}}